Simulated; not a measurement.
{"formula": "SrGdAgS3", "space_group": "C2/m", "property": "magnetic ordering temperature, exchange couplings and magnons", "method": {"name": "r²SCAN fit to collinear orders' energies, with a classical Monte Carlo", "program": "The DFT code and UppASD 6.0.2", "known_error": "Our tests had too few crystals with such spins to give its error."}, "notes": ["These values belong to the calculated collinear order, which may well not be the real one, and another order would have others.", "The couplings are from the energies of collinear orders, with the relaxed crystal held. 13 runs were made, in cells of up to 24 atoms. The k-meshes have 18 to 36 points.", "The Curie–Weiss temperature is much rougher than an ordering temperature, and can have the wrong sign where couplings compete.", "A coupling's neighbours are the number of such pairs that an atom of its first site has, on average.", "With the same couplings, quantum spins S would have mean-field and Curie–Weiss temperatures (S + 1)/S times as large as these classical ones.", "The model leaves out the spins' dipolar energy, which matters where they order at a few kelvin.", "The remaining notes are on the crystal's structure and ground state.", "The gap in r²SCAN is typically 20 to 30% too narrow, by our tests.", "r²SCAN can choose the wrong magnetic order, or give one to a crystal that really has none."], "caution": "Some of these results are doubtful; see the notes after them.", "structure": {"cell": {"a": 17.426, "b": 3.998, "c": 8.376, "beta": 103.72}, "sites": [["Ag", "4i", 0.021, 0, 0.7112], ["Sr", "4i", 0.3673, 0, 0.9294], ["Gd", "4i", 0.3356, 0, 0.4124], ["S", "2a", 0, 0, 0], ["S", "2d", 0, 0.5, 0.5], ["S", "4i", 0.172, 0, 0.3599], ["S", "4i", 0.1797, 0, 0.8221]], "relaxed_in": "r²SCAN", "starting_structure": "a calculated one from the Open Quantum Materials Database"}, "values": {"neel_temperature_K": null, "mean_field_temperature_K": null, "curie_weiss_temperature_K": -10, "model_keeps_the_order": null, "magnon_bandwidth_meV": null, "mean_spins_with_what_they_induce_μB": {"Gd": 7.0}, "chief_couplings": [{"pair": "Gd–Gd", "distance_Å": 4.0, "neighbours": 2, "spins": "parallel", "J_meV": -0.23}, {"pair": "Gd–Gd", "distance_Å": 4.14, "neighbours": 2, "spins": "opposed", "J_meV": -0.77}, {"pair": "Gd–Gd", "distance_Å": 5.57, "neighbours": 1, "spins": "opposed", "J_meV": -0.71}]}, "ground_state": {"method": "r²SCAN", "program": "dft", "energy_above_hull_meV_per_atom": 0, "magnetic_order": "antiferromagnetic"}, "notes_on_the_results": {"notes": ["They are fitted to E = −Σ J e·e over pairs of unit vectors, so a positive J favours parallel spins. There are 5 couplings, out to 7.1 Å, which take in those of longer bonds. Of the couplings, 2 are too small to tell from none, and taken as none. The fit has no separate term for one bond within that reach, at 7.01 Å, so its coupling is either missing or taken in by others. The model lacks a coupling between spins two steps apart along a row of neighbours, at 8.0 Å, which no order in a merely doubled cell can show. The fit misses the energies by 0.05 meV per spin, where those energies span 2.3 meV per spin. So large a misfit could hide weak couplings that matter, so the results are rough.", "All of one atom's couplings add up to: Gd +1.79 meV. In such a sum each counts as positive where it favours this order. In the model, parallel spins lie 2.2 meV per spin above this order, with the structure held.", "Cooled in UppASD, the model ends in a spiral or canted state, 0.01 meV per spin below this order. That gain is 1.3% of the cooled state's energy. In that state the Gd–Gd pairs at 4.00 Å that are parallel in this order have a mean cosine of +0.38, and the Gd–Gd pairs at 4.14 Å that are opposed in this order have a mean cosine of −0.83. The gain is under twice what the fit misses its own energies by, so it doesn't show which state is really lower.", "In a classical Monte Carlo (UppASD) the cooled state orders at 1.1 K, against 7.0 K in mean field. Since that state isn't the collinear order that was calculated, neither of its temperatures is given as a value. In one direction its order has next to no stiffness, since its layers or chains are hardly coupled or since couplings cancel, and a lone layer or chain of such spins never quite orders. So the Monte Carlo's figure is only an estimate: the temperature at which the order spreads across the finite sample that was simulated, or across one of its layers. Whether and where the real crystal orders would depend on its anisotropy and on quantum fluctuations, which are left out."]}, "run_times": {"this_property": ["r²SCAN single point, 2 runs (12 atoms, 36 k-points, spin-polarised): 27 to 38 s each on 4 vCPUs (Intel Xeon).", "r²SCAN single point, 11 runs (24 atoms, spin-polarised): from 5 s to 15 s (both of those: 18 k-points) on 16 vCPUs, summing to 89 s.", "UppASD, classical Heisenberg Monte Carlo temperature scan with the model's ground state (2 spins and 5 couplings per cell, supercells of some thousands of spins): 1.7 min on 16 vCPUs (AMD EPYC).", "Together these used 56 vCPU-minutes."]}}